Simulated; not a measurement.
{"subject": "A step of wet etching: the Hf–O bond of Hf(OH)₃–OY(OH)₂(H₂O), attacked in water by H₃PO₄, with 3 further water molecules", "context": "The cluster is a free molecule that stands for one site of doped or mixed HfO₂, with no lattice to hold it. A metal starts with at most four neighbours here, fewer than it has in many solids, and so may react far more easily than its film. Its levels include its uptake of water, which is taken to be fast, so they aren't like for like with a nonmetal's. It can take up only the case's own few waters, which it shares with any second metal, so it may still have too few. The etchant is met in hot phosphoric acid. Clusters and etchants are crossed systematically, so this needn't be a workable etch, and one step's rate isn't a film's etch rate.", "cluster_smiles": "[OH][Y]([OH])(<-[OH2])[O:2][Hf:1]([OH])([OH])[OH]", "etchant_smiles": "[OH:3]P(O)(O)=O", "numbered_atoms": "1 is the centre, 2 leaves it, and 3 or an atom like it attacks. Protons on N, O, S and halogens are free to move, so the names are of the starting forms.", "total_charge": 0, "method": {"search": "A learned potential (OrbMol-v2), with a correction for the solvent that we fitted to DFT, searched at random for the complexes, intermediates and saddles, with protons passing directly or by way of the other molecules. It kept only paths on which the named etchant breaks the named bond, though a water may bind the centre too, and which leave the cluster's other bonds whole. So an attack by another of the molecules, on another bond or on a capping group may be faster. It also left out structures with a further bridge to a metal, which can be much lower. Most of that search ran on a quicker network that we taught to copy the potential, which then refined the lowest. A second search tried more of the waters on each metal, and other ways of sharing them and their protons, at the minima and saddles of the likelier paths, and a third did so again at those that then seemed to decide the barrier. DFT converged those that seemed clearly lower, and ωB97M-V chose among them. B3LYP-D4 binds each of a metal's ligands about 10 kJ/mol more weakly than ωB97M-V. That, and its liking for H₃O⁺, were then allowed for in choosing those forms, the paths and the side wells. All structures are closed shells, so no path by way of radicals, or of the solid's own electrons and holes, was searched.", "structures_and_vibrations": "B3LYP-D4 in PySCF, in a C-PCM continuum of water with SMD's radii (but at least 2 Å for metals), then converged the lowest candidates, followed each saddle downhill to both its ends by relaxations in short steps, and gave the vibrations, by differences of its forces. Its basis is def2-SVP on H to F, and def2-TZVP on heavier atoms without the main groups' f functions, with diffuse functions on N, chalcogens and halogens. Every structure, vibration and energy here is from DFT or beyond. ", "energies": "Final energies are single points by PySCF, in the def2-TZVPD basis with density fitting, in SMD's continuum of water at 25 °C, with SMD18's radii for Br and I and at least 2 Å for each metal. Elements past Kr have def2's scalar-relativistic core potentials, and there is no other relativity, no spin–orbit coupling and no counterpoise correction. The second continuum is C-PCM, with 1.2 times the van der Waals radii (1.32 Å for H, and at least 2.4 Å for metals) and no surface tensions. The values in a vacuum are on the same structures. There most ions with two or more negative charges don't bind their last electrons, which only the basis holds in. CCSD(T) is a composite estimate of its basis limit in a vacuum, with ωB97M-V's solvation energy added: Hartree–Fock in quadruple zeta, MP2's correlation extrapolated from triple and quadruple zeta (both by PySCF), and Psi4's DLPNO-CCSD(T) less its local MP2 in triple zeta, with its normal cut-offs, but for a tight one on pairs and looser ones on triples. The bases are jun-cc-pV(n+d)Z for H, B to F and Al to Cl, cc-pwCVnZ for the d block, and aug-cc-pwCVnZ less its highest diffuse shell for the heavier p block, with core potentials from Cu on. The d block's outer cores and the heavier p block's d shells are correlated, and other cores are frozen. On 14 small reactions of ours, the local approximation was 0.014 eV (0.6% of their mean size) from canonical CCSD(T) on average, and at most 0.04 eV (3%), and bound every complex a little too weakly.", "charges_and_bond_orders": "Charges, Wiberg's bond orders (both in intrinsic atomic orbitals) and frontier levels are ωB97M-V's in SMD. Atoms are numbered by their lines in that point's own structure, and angles are in degrees.", "free_energies": "A free energy adds to each method's energy the zero-point and thermal terms of a rigid rotor and harmonic oscillator, with Grimme's free-rotor entropy for soft modes, at 1 mol/L. Each state is the lowest arrangement that was found for it, with no symmetry number or entropy of conformers, so values are for one bond. Changes of conformer and of hydrogen bonds, the moves of protons away from an intermediate's centre or within the reactants' and products' complexes, and a metal's uptake of water are all taken to be fast.", "barriers_and_rates": "The barrier is the largest rise in free energy along the path, from the separate reactants, their complex, or any intermediate that is reached before that rise's top. B3LYP-D4, with estimated thermal terms, judges which minima off the path are so reached. But where such a minimum seemed deep enough to raise the barrier, and its way in lay within about 30 kJ/mol of that top, ωB97M-V at 25 °C settles it for all methods. Every method's barrier is along the path that is lowest by ωB97M-V, which needn't be its own lowest. Rates are Eyring's, with no tunnelling or recrossing. The continuum is that of pure water at 25 °C at every temperature, which is a rough stand-in for a hot or concentrated bath, and its own entropy is counted in the energy. Bringing molecules together costs a gas's entropy here, so a barrier from the separate reactants probably grows too fast with temperature, by roughly 15 kJ/mol in 100 K, and these rates give no reliable activation energy."}, "known_errors": "These calculations missed their check against measurements, in every method. On 31 measured rates of molecules in water, ωB97M-V's barriers are 13 kJ/mol (17%) off on average, which is over a hundredfold in rate. It orders 49 of 53 clearly different pairs of molecules' rates rightly, but its differences are about as far off as the measured ones are large. Against 19 etch rates of Si, Ge and their compounds, each taken as one site's barrier, it's 27 kJ/mol (30%) off, and orders only 16 of 21 clear pairs rightly, so it doesn't predict selectivities. Its 22 activation energies are 30 kJ/mol (51%) too low on average. No molecule tested an oxidation, fluoride's attack on Si, or any bond of Si or Ge but Si–O, and nothing tested HfO₂, ZrO₂, a low-k film or any III–V compound but AlN. For metals, ωB97M-V's barriers are 15 kJ/mol (29%) too low on average for eight exchanges on dissolved Al and Ga. Against nine etch rates of metals' oxides they are 44 (54%) too low, and order only 8 of 14 clear pairs rightly. In our own tests, three new searches in place of the one, with an earlier and less thorough way of following them up, moved 102 barriers by 4 kJ/mol (6%) on average, 13 of them by over 10, and by at most 26. Converging and vibrating the structures again in a triple-zeta basis on every atom moved 21 smaller cases' barriers by 1.2 kJ/mol (1.4%) on average, and by at most 4. The forces leave out the grid's response. Adding it, on a finer grid, moved 34 structures' free energies by 0.3 kJ/mol on average (0.4% of a typical barrier), and by at most 3.", "separate_reactants": {"about": "The zero of every level is the cluster alone at 1 mol/L, and the etchant together with its waters at 1 mol/L, each in the continuum. Its metal has taken up no more water there, so the other levels include any that it then binds.", "cluster": {"centre": "Hf6", "centre's_charge": 1.82, "centre's_neighbours": [{"atoms": "Hf6–O5", "group": "O(Y), which leaves", "length_ang": 1.913, "bond_order": 1.13, "charge": -0.88, "hydrogen_bonds_accepted": 0}, {"atoms": "Hf6–O7", "group": "OH", "length_ang": 2.011, "bond_order": 0.83, "charge": -0.89, "hydrogen_bonds_accepted": 0, "angle_from_the_leaving_atom": 111}, {"atoms": "Hf6–O8", "group": "OH", "length_ang": 2.039, "bond_order": 0.72, "charge": -0.85, "hydrogen_bonds_accepted": 1, "angle_from_the_leaving_atom": 103}, {"atoms": "Hf6–O9", "group": "OH", "length_ang": 2.008, "bond_order": 0.83, "charge": -0.89, "hydrogen_bonds_accepted": 0, "angle_from_the_leaving_atom": 112}], "highest_filled_eV": -10.388, "lowest_empty_eV": 0.471}, "etchant_with_its_waters": {"molecules": "H₃PO₄ + 3 H₂O", "highest_filled_eV": -11.023, "imaginary_modes_counted_as_real_per_cm": ["14i"]}}, "mechanism": "binding first: the metal takes a new group, beside its waters or in place of one, and the bond breaks afterwards", "lowest_path_found": [{"point": "the reactants' complex", "molecules": "HfYH₁₅O₁₀²⁺ + HPO₄²⁻", "free_energy_at_25_C_kJ_per_mol": {"ωB97M-V": -154.8, "PBE0-D3(BJ)": -141.5, "r²SCAN-D4": -151.3, "LC-ωPBE-D3(BJ)": -159.9, "ωB97M-V in C-PCM": -165.7}, "energy_without_thermal_terms_by_ωB97M-V_kJ_per_mol": -229.9, "centre": "Hf6", "centre's_charge": 1.74, "centre's_neighbours": [{"atoms": "Hf6–O5", "group": "OH(Y), which leaves", "length_ang": 2.147, "bond_order": 0.51, "charge": -0.81, "hydrogen_bonds_accepted": 0}, {"atoms": "Hf6–O1", "group": "OH₂", "length_ang": 2.277, "bond_order": 0.34, "charge": -0.72, "hydrogen_bonds_accepted": 0, "angle_from_the_leaving_atom": 82}, {"atoms": "Hf6–O7", "group": "OH", "length_ang": 2.014, "bond_order": 0.83, "charge": -0.87, "hydrogen_bonds_accepted": 0, "angle_from_the_leaving_atom": 163}, {"atoms": "Hf6–O8", "group": "OH", "length_ang": 2.059, "bond_order": 0.69, "charge": -0.84, "hydrogen_bonds_accepted": 1, "angle_from_the_leaving_atom": 94}, {"atoms": "Hf6–O9", "group": "OH", "length_ang": 2.012, "bond_order": 0.84, "charge": -0.87, "hydrogen_bonds_accepted": 0, "angle_from_the_leaving_atom": 93}, {"atoms": "Hf6–O16", "group": "OH₂", "length_ang": 2.258, "bond_order": 0.37, "charge": -0.73, "hydrogen_bonds_accepted": 0, "angle_from_the_leaving_atom": 80}]}, {"point": "saddle 1", "what": "Between the two ends of its descents, Hf6–O12 forms.", "unstable_mode_per_cm": "78i", "that_mode_mostly_changes": ["Hf6–O12"], "free_energy_at_25_C_kJ_per_mol": {"ωB97M-V": -129.6, "PBE0-D3(BJ)": -113.6, "r²SCAN-D4": -126.0, "LC-ωPBE-D3(BJ)": -130.8, "ωB97M-V in C-PCM": -153.2}, "energy_without_thermal_terms_by_ωB97M-V_kJ_per_mol": -210.4, "centre": "Hf6", "centre's_charge": 1.82, "centre's_neighbours": [{"atoms": "Hf6–O5", "group": "OH(Y), which leaves", "length_ang": 2.107, "bond_order": 0.57, "charge": -0.8, "hydrogen_bonds_accepted": 0}, {"atoms": "Hf6–O7", "group": "OH", "length_ang": 1.991, "bond_order": 0.9, "charge": -0.85, "hydrogen_bonds_accepted": 0, "angle_from_the_leaving_atom": 118}, {"atoms": "Hf6–O8", "group": "OH", "length_ang": 2.003, "bond_order": 0.85, "charge": -0.9, "hydrogen_bonds_accepted": 0, "angle_from_the_leaving_atom": 133}, {"atoms": "Hf6–O9", "group": "OH", "length_ang": 2.051, "bond_order": 0.72, "charge": -0.83, "hydrogen_bonds_accepted": 1, "angle_from_the_leaving_atom": 88}, {"atoms": "Hf6–O12", "group": "O(P)", "length_ang": 3.166, "bond_order": 0.06, "charge": -1.04, "hydrogen_bonds_accepted": 2, "angle_from_the_leaving_atom": 75}, {"atoms": "Hf6–O17", "group": "OH₂", "length_ang": 2.252, "bond_order": 0.37, "charge": -0.74, "hydrogen_bonds_accepted": 0, "angle_from_the_leaving_atom": 80}]}, {"point": "intermediate 1", "what": "an intermediate with the bond whole, and a new group other than water on the metal", "molecules": "HfYH₁₆PO₁₄", "free_energy_at_25_C_kJ_per_mol": {"ωB97M-V": -196.1, "PBE0-D3(BJ)": -165.5, "r²SCAN-D4": -182.0, "LC-ωPBE-D3(BJ)": -192.4, "ωB97M-V in C-PCM": -230.3}, "energy_without_thermal_terms_by_ωB97M-V_kJ_per_mol": -285.3, "centre": "Hf6", "centre's_charge": 1.72, "centre's_neighbours": [{"atoms": "Hf6–O5", "group": "OH(Y), which leaves", "length_ang": 2.169, "bond_order": 0.48, "charge": -0.81, "hydrogen_bonds_accepted": 0}, {"atoms": "Hf6–O7", "group": "OH", "length_ang": 2.032, "bond_order": 0.79, "charge": -0.9, "hydrogen_bonds_accepted": 0, "angle_from_the_leaving_atom": 90}, {"atoms": "Hf6–O8", "group": "OH", "length_ang": 2.037, "bond_order": 0.8, "charge": -0.89, "hydrogen_bonds_accepted": 0, "angle_from_the_leaving_atom": 176}, {"atoms": "Hf6–O9", "group": "OH", "length_ang": 2.076, "bond_order": 0.65, "charge": -0.83, "hydrogen_bonds_accepted": 2, "angle_from_the_leaving_atom": 85}, {"atoms": "Hf6–O12", "group": "O(P)", "length_ang": 2.132, "bond_order": 0.52, "charge": -0.98, "hydrogen_bonds_accepted": 0, "angle_from_the_leaving_atom": 90}, {"atoms": "Hf6–O17", "group": "OH₂", "length_ang": 2.299, "bond_order": 0.34, "charge": -0.72, "hydrogen_bonds_accepted": 0, "angle_from_the_leaving_atom": 83}]}, {"point": "saddle 2", "what": "Between the two ends of its descents, H26 moves from O13 to O5.", "unstable_mode_per_cm": "751i", "that_mode_mostly_changes": ["O13–H26", "O5–H26"], "free_energy_at_25_C_kJ_per_mol": {"ωB97M-V": -167.8, "PBE0-D3(BJ)": -148.5, "r²SCAN-D4": -165.9, "LC-ωPBE-D3(BJ)": -170.0, "ωB97M-V in C-PCM": -191.0}, "energy_without_thermal_terms_by_ωB97M-V_kJ_per_mol": -245.9, "note": "By ωB97M-V, with the thermal terms, it lies under a neighbouring minimum, and so is no barrier from that side.", "centre": "Hf6", "centre's_charge": 1.73, "centre's_neighbours": [{"atoms": "Hf6–O5", "group": "OH₂(Y), which leaves", "length_ang": 2.311, "bond_order": 0.31, "charge": -0.74, "hydrogen_bonds_accepted": 0}, {"atoms": "Hf6–O7", "group": "OH₂", "length_ang": 2.277, "bond_order": 0.34, "charge": -0.73, "hydrogen_bonds_accepted": 0, "angle_from_the_leaving_atom": 89}, {"atoms": "Hf6–O8", "group": "OH", "length_ang": 2.021, "bond_order": 0.81, "charge": -0.89, "hydrogen_bonds_accepted": 0, "angle_from_the_leaving_atom": 83}, {"atoms": "Hf6–O9", "group": "OH", "length_ang": 2.005, "bond_order": 0.87, "charge": -0.86, "hydrogen_bonds_accepted": 0, "angle_from_the_leaving_atom": 176}, {"atoms": "Hf6–O12", "group": "O(P)", "length_ang": 2.108, "bond_order": 0.58, "charge": -0.97, "hydrogen_bonds_accepted": 0, "angle_from_the_leaving_atom": 79}, {"atoms": "Hf6–O17", "group": "OH", "length_ang": 2.077, "bond_order": 0.65, "charge": -0.86, "hydrogen_bonds_accepted": 1, "angle_from_the_leaving_atom": 86}], "other_changing_bonds": [{"atoms": "O5–H26", "length_ang": 1.202, "bond_order": 0.41}, {"atoms": "O13–H26", "length_ang": 1.219, "bond_order": 0.41}], "other_imaginary_modes_counted_as_real_per_cm": ["57i"]}, {"point": "intermediate 2", "what": "an intermediate with the bond whole, and a new group other than water on the metal", "molecules": "HfYH₁₆PO₁₄", "free_energy_at_25_C_kJ_per_mol": {"ωB97M-V": -164.7, "PBE0-D3(BJ)": -145.2, "r²SCAN-D4": -160.3, "LC-ωPBE-D3(BJ)": -166.2, "ωB97M-V in C-PCM": -182.6}, "energy_without_thermal_terms_by_ωB97M-V_kJ_per_mol": -249.4, "centre": "Hf6", "centre's_charge": 1.73, "centre's_neighbours": [{"atoms": "Hf6–O5", "group": "OH₂(Y), which leaves", "length_ang": 2.391, "bond_order": 0.25, "charge": -0.68, "hydrogen_bonds_accepted": 0}, {"atoms": "Hf6–O7", "group": "OH₂", "length_ang": 2.26, "bond_order": 0.36, "charge": -0.73, "hydrogen_bonds_accepted": 0, "angle_from_the_leaving_atom": 87}, {"atoms": "Hf6–O8", "group": "OH", "length_ang": 2.017, "bond_order": 0.83, "charge": -0.88, "hydrogen_bonds_accepted": 0, "angle_from_the_leaving_atom": 84}, {"atoms": "Hf6–O9", "group": "OH", "length_ang": 2.0, "bond_order": 0.88, "charge": -0.85, "hydrogen_bonds_accepted": 0, "angle_from_the_leaving_atom": 179}, {"atoms": "Hf6–O12", "group": "O(P)", "length_ang": 2.081, "bond_order": 0.63, "charge": -0.96, "hydrogen_bonds_accepted": 0, "angle_from_the_leaving_atom": 78}, {"atoms": "Hf6–O17", "group": "OH", "length_ang": 2.08, "bond_order": 0.65, "charge": -0.86, "hydrogen_bonds_accepted": 1, "angle_from_the_leaving_atom": 82}]}, {"point": "saddle 3", "what": "Between the two ends of its descents, Hf6–O5 breaks.", "unstable_mode_per_cm": "179i", "that_mode_mostly_changes": ["O5–Hf6"], "free_energy_at_25_C_kJ_per_mol": {"ωB97M-V": -154.3, "PBE0-D3(BJ)": -129.7, "r²SCAN-D4": -146.9, "LC-ωPBE-D3(BJ)": -152.3, "ωB97M-V in C-PCM": -180.1}, "energy_without_thermal_terms_by_ωB97M-V_kJ_per_mol": -238.8, "centre": "Hf6", "centre's_charge": 1.72, "centre's_neighbours": [{"atoms": "Hf6–O5", "group": "OH₂(Y), which leaves", "length_ang": 2.734, "bond_order": 0.14, "charge": -0.68, "hydrogen_bonds_accepted": 0}, {"atoms": "Hf6–O7", "group": "OH", "length_ang": 2.101, "bond_order": 0.61, "charge": -0.87, "hydrogen_bonds_accepted": 1, "angle_from_the_leaving_atom": 92}, {"atoms": "Hf6–O8", "group": "OH", "length_ang": 2.029, "bond_order": 0.8, "charge": -0.89, "hydrogen_bonds_accepted": 0, "angle_from_the_leaving_atom": 78}, {"atoms": "Hf6–O9", "group": "OH", "length_ang": 2.094, "bond_order": 0.62, "charge": -0.87, "hydrogen_bonds_accepted": 1, "angle_from_the_leaving_atom": 76}, {"atoms": "Hf6–O12", "group": "O(P)", "length_ang": 2.112, "bond_order": 0.57, "charge": -0.97, "hydrogen_bonds_accepted": 0, "angle_from_the_leaving_atom": 75}, {"atoms": "Hf6–O15", "group": "OH", "length_ang": 2.005, "bond_order": 0.87, "charge": -0.86, "hydrogen_bonds_accepted": 0, "angle_from_the_leaving_atom": 174}]}, {"point": "the products' complex", "molecules": "HfH₈PO₉⁻ + YH₈O₅⁺", "free_energy_at_25_C_kJ_per_mol": {"ωB97M-V": -159.0, "PBE0-D3(BJ)": -144.6, "r²SCAN-D4": -157.2, "LC-ωPBE-D3(BJ)": -162.1, "ωB97M-V in C-PCM": -172.8}, "energy_without_thermal_terms_by_ωB97M-V_kJ_per_mol": -244.9, "centre": "Hf6", "centre's_charge": 1.72, "centre's_neighbours": [{"atoms": "Hf6–O5", "group": "OH₂(Y), which leaves", "length_ang": 3.893, "bond_order": 0, "charge": -0.72, "hydrogen_bonds_accepted": 0}, {"atoms": "Hf6–O4", "group": "OH₂", "length_ang": 2.298, "bond_order": 0.34, "charge": -0.72, "hydrogen_bonds_accepted": 0}, {"atoms": "Hf6–O7", "group": "OH₂", "length_ang": 2.275, "bond_order": 0.35, "charge": -0.72, "hydrogen_bonds_accepted": 0}, {"atoms": "Hf6–O8", "group": "OH", "length_ang": 2.013, "bond_order": 0.84, "charge": -0.87, "hydrogen_bonds_accepted": 0}, {"atoms": "Hf6–O9", "group": "OH", "length_ang": 2.012, "bond_order": 0.84, "charge": -0.88, "hydrogen_bonds_accepted": 0}, {"atoms": "Hf6–O12", "group": "O(P)", "length_ang": 2.12, "bond_order": 0.54, "charge": -0.95, "hydrogen_bonds_accepted": 1}, {"atoms": "Hf6–O17", "group": "OH", "length_ang": 2.06, "bond_order": 0.7, "charge": -0.83, "hydrogen_bonds_accepted": 1}]}], "barrier": {"at_25_C_kJ_per_mol": {"ωB97M-V": 48.7, "PBE0-D3(BJ)": 51.9, "r²SCAN-D4": 48.0, "LC-ωPBE-D3(BJ)": 51.4, "ωB97M-V in C-PCM": 58.5}, "range_over_the_methods_kJ_per_mol": 10.5, "that_range_as_percent_of_ωB97M-V's_barrier": 22, "by_ωB97M-V_it_runs": "from intermediate 3, a side well that is reached more easily than that top, to saddle 3", "its_parts_by_ωB97M-V_kJ_per_mol": {"energy_in_a_vacuum": 26.1, "the_continuum": 18.6, "zero_point_energy": 0.7, "thermal_enthalpy": -2.8, "minus_T_times_entropy": 6.0}, "the_same_rise_by_the_structures'_B3LYP-D4_kJ_per_mol": 47.2}, "rates": [{"celsius": 25, "barrier_by_ωB97M-V_kJ_per_mol": 48.7, "log10_of_the_rate_per_second_with_1_mol_per_L_of_etchant": {"ωB97M-V": 4.3, "PBE0-D3(BJ)": 3.7, "r²SCAN-D4": 4.4, "LC-ωPBE-D3(BJ)": 3.8, "ωB97M-V in C-PCM": 2.6}}, {"celsius": 80, "barrier_by_ωB97M-V_kJ_per_mol": 49.4, "log10_of_the_rate_per_second_with_1_mol_per_L_of_etchant": {"ωB97M-V": 5.6, "PBE0-D3(BJ)": 5.1, "r²SCAN-D4": 5.6, "LC-ωPBE-D3(BJ)": 5.1, "ωB97M-V in C-PCM": 4.1}}, {"celsius": 160, "barrier_by_ωB97M-V_kJ_per_mol": 50.5, "log10_of_the_rate_per_second_with_1_mol_per_L_of_etchant": {"ωB97M-V": 6.9, "PBE0-D3(BJ)": 6.5, "r²SCAN-D4": 6.9, "LC-ωPBE-D3(BJ)": 6.5, "ωB97M-V in C-PCM": 5.6}}], "other_minima": [{"point": "intermediate 3", "what": "an intermediate with the bond whole, and a new group other than water on the metal", "molecules": "HfYH₁₄PO₁₃ + H₂O", "free_energy_at_25_C_kJ_per_mol": {"ωB97M-V": -203.0, "PBE0-D3(BJ)": -181.6, "r²SCAN-D4": -194.9, "LC-ωPBE-D3(BJ)": -203.7, "ωB97M-V in C-PCM": -231.2}, "energy_without_thermal_terms_by_ωB97M-V_kJ_per_mol": -283.5, "centre": "Hf6", "centre's_charge": 1.73, "centre's_neighbours": [{"atoms": "Hf6–O5", "group": "OH(Y), which leaves", "length_ang": 2.094, "bond_order": 0.6, "charge": -0.78, "hydrogen_bonds_accepted": 0}, {"atoms": "Hf6–O7", "group": "OH", "length_ang": 2.001, "bond_order": 0.87, "charge": -0.85, "hydrogen_bonds_accepted": 0, "angle_from_the_leaving_atom": 96}, {"atoms": "Hf6–O8", "group": "OH", "length_ang": 2.062, "bond_order": 0.68, "charge": -0.85, "hydrogen_bonds_accepted": 1, "angle_from_the_leaving_atom": 88}, {"atoms": "Hf6–O9", "group": "OH₂", "length_ang": 2.256, "bond_order": 0.38, "charge": -0.71, "hydrogen_bonds_accepted": 0, "angle_from_the_leaving_atom": 175}, {"atoms": "Hf6–O10", "group": "O(P)", "length_ang": 2.188, "bond_order": 0.46, "charge": -0.98, "hydrogen_bonds_accepted": 1, "angle_from_the_leaving_atom": 94}, {"atoms": "Hf6–O14", "group": "O(P)", "length_ang": 2.155, "bond_order": 0.53, "charge": -1.02, "hydrogen_bonds_accepted": 0, "angle_from_the_leaving_atom": 93}], "imaginary_modes_counted_as_real_per_cm": ["30i"]}], "ways_into_side_wells": [{"from": "intermediate 1", "to": "intermediate 3", "point": "saddle 4", "what": "Between the two ends of its descents, Hf6–O10 forms.", "unstable_mode_per_cm": "67i", "that_mode_mostly_changes": ["Hf6–O10"], "free_energy_at_25_C_kJ_per_mol": {"ωB97M-V": -166.5, "PBE0-D3(BJ)": -150.2, "r²SCAN-D4": -160.1, "LC-ωPBE-D3(BJ)": -167.2, "ωB97M-V in C-PCM": -197.5}, "energy_without_thermal_terms_by_ωB97M-V_kJ_per_mol": -244.1, "centre": "Hf6", "centre's_charge": 1.78, "centre's_neighbours": [{"atoms": "Hf6–O5", "group": "OH(Y), which leaves", "length_ang": 2.157, "bond_order": 0.5, "charge": -0.81, "hydrogen_bonds_accepted": 0}, {"atoms": "Hf6–O7", "group": "OH", "length_ang": 1.983, "bond_order": 0.91, "charge": -0.85, "hydrogen_bonds_accepted": 0, "angle_from_the_leaving_atom": 101}, {"atoms": "Hf6–O8", "group": "OH", "length_ang": 2.06, "bond_order": 0.68, "charge": -0.84, "hydrogen_bonds_accepted": 1, "angle_from_the_leaving_atom": 81}, {"atoms": "Hf6–O9", "group": "OH", "length_ang": 2.025, "bond_order": 0.81, "charge": -0.89, "hydrogen_bonds_accepted": 0, "angle_from_the_leaving_atom": 159}, {"atoms": "Hf6–O10", "group": "O(P)", "length_ang": 3.225, "bond_order": 0.05, "charge": -1.06, "hydrogen_bonds_accepted": 1, "angle_from_the_leaving_atom": 82}, {"atoms": "Hf6–O14", "group": "O(P)", "length_ang": 2.103, "bond_order": 0.58, "charge": -0.98, "hydrogen_bonds_accepted": 0, "angle_from_the_leaving_atom": 84}]}], "net_reaction": {"about": "That bond's reaction with the neutral reagent, between separate molecules in the continuum with no explicit water, each at 1 mol/L but for water, which is pure. Against eight measured equilibria, ωB97M-V's net reactions are 28 kJ/mol (109%) too favourable for the four in which HF replaces a borate's OH, and 6 (47%) off on average for the rest.", "smiles": "O=P(O)(O)O + [OH][Y]([OH])(<-[OH2])[O][Hf]([OH])([OH])[OH] >> O=P(O)(O)[O][Hf]([OH])([OH])[OH] + [OH][Y]([OH])([OH])<-[OH2]", "free_energy_at_25_C_kJ_per_mol": {"ωB97M-V": -14.9, "PBE0-D3(BJ)": -12.0, "r²SCAN-D4": -9.3, "LC-ωPBE-D3(BJ)": -17.8, "CCSD(T)": -8.5, "ωB97M-V in C-PCM": 4.9}, "energy_without_thermal_terms_by_ωB97M-V_kJ_per_mol": -3.9}, "other_saddles_or_held_points": {"about": "These are the structures' own B3LYP-D4 energies, with no thermal terms, above the reactants' complex. None is on the paths above.", "list": [{"between": ["intermediate 1", "an intermediate with the bond whole, and a new group other than water on the metal"], "is_a_saddle": true, "energy_kJ_per_mol": -5.3, "changing_bonds_ang": ["O–H 1.24", "O–H 1.19"]}, {"between": ["the products' complex", "an intermediate with the bond whole, and a new group other than water on the metal"], "is_a_saddle": true, "energy_kJ_per_mol": -4.7, "changing_bonds_ang": ["O–Hf 3.06"]}, {"between": ["intermediate 3", "an intermediate with the bond whole, and a new group other than water on the metal"], "is_a_saddle": true, "energy_kJ_per_mol": -3.8, "changing_bonds_ang": ["O–H 1.20", "O–H 1.24"]}, {"between": ["the products' complex", "intermediate 3"], "is_a_saddle": true, "energy_kJ_per_mol": 15.4, "changing_bonds_ang": ["O–Hf 3.22"]}, {"between": ["intermediate 3", "a side reaction's product"], "is_a_saddle": true, "energy_kJ_per_mol": 19.2, "changing_bonds_ang": ["Y–O 3.42", "O–H 2.76"]}, {"between": ["the products' complex", "intermediate 1"], "is_a_saddle": false, "energy_kJ_per_mol": 22.7, "changing_bonds_ang": ["O–Hf 3.79"]}, {"between": ["an intermediate with the bond whole, and a new group other than water on the metal", "an intermediate with the bond whole, and a new group other than water on the metal"], "is_a_saddle": true, "energy_kJ_per_mol": 32.0, "changing_bonds_ang": ["Hf–O 3.01"]}, {"between": ["the reactants' complex", "an intermediate with the bond whole, and a new group other than water on the metal"], "is_a_saddle": true, "energy_kJ_per_mol": 39.9, "changing_bonds_ang": ["Hf–O 3.15"]}, {"between": ["the reactants' complex", "an intermediate with the bond whole, and a new group other than water on the metal"], "is_a_saddle": true, "energy_kJ_per_mol": 41.6, "changing_bonds_ang": ["Hf–O 3.45"]}]}, "starts_in_the_search": 9145, "series": ["Hf(OH)₃ bound to a metal through O, in which what changes is the group that leaves", "Hf(OH)₃–OY(OH)₂(H₂O) with each etchant"], "structures_ang": {"the separate cluster": ["O -1.178 2.904 -1.616", "Y -1.420 0.974 -0.730", "O -3.422 0.674 -0.019", "O -0.584 -0.833 -1.986", "O -0.055 0.653 0.905", "Hf 1.293 -0.654 1.271", "O 3.060 0.220 1.667", "O 1.362 -1.719 -0.466", "O 0.798 -1.806 2.838", "H -0.500 3.577 -1.472", "H -4.182 1.254 -0.157", "H 0.195 -1.253 -1.506", "H -0.315 -0.702 -2.908", "H 3.261 1.152 1.500", "H 1.769 -2.592 -0.559", "H -0.083 -1.849 3.236"], "the reactants' complex": ["O -0.260 -1.805 0.048", "Y 1.408 1.299 1.285", "O -0.204 2.983 1.262", "O 2.623 -0.693 1.575", "O 0.903 0.713 -0.820", "Hf 0.924 -1.197 -1.799", "O 0.350 -2.942 -2.626", "O 2.539 -1.885 -0.723", "O 1.934 -0.476 -3.383", "O -2.623 2.145 1.127", "P -2.834 0.748 0.558", "O -1.935 -0.288 1.258", "O -2.769 0.665 -0.955", "O -4.377 0.324 0.884", "O -0.088 0.480 2.884", "O -1.068 -0.400 -2.501", "O 3.047 2.620 1.373", "H -0.626 -2.702 0.059", "H -0.093 3.729 0.653", "H -1.179 2.680 1.193", "H 2.639 -1.225 0.711", "H -0.517 -3.272 -2.895", "H 3.410 -1.932 -1.143", "H 2.044 -0.934 -4.227", "H 0.455 1.425 -1.301", "H 2.341 -1.305 2.271", "H -0.947 -1.198 0.493", "H -0.888 0.158 2.346", "H 0.189 -0.258 3.448", "H -1.574 -0.974 -3.095", "H -1.740 0.018 -1.844", "H 3.506 3.128 2.054", "H -4.589 0.371 1.831"], "saddle 1": ["O -0.435 2.796 0.200", "Y 1.463 1.468 0.445", "O 2.692 2.732 -0.686", "O 3.031 -0.205 1.012", "O 0.808 -0.067 -1.142", "Hf 0.318 -2.116 -1.113", "O 1.117 -3.292 -2.507", "O -1.104 -3.169 -0.176", "O 1.799 -2.375 0.283", "O -4.433 -0.178 0.207", "P -2.908 0.295 -0.146", "O -1.958 -0.679 0.554", "O -2.754 1.723 0.366", "O -2.861 0.182 -1.666", "O -0.008 0.301 1.930", "O 2.100 2.455 2.529", "O -1.167 -1.394 -2.644", "H -1.368 2.377 0.257", "H 3.236 3.372 -1.154", "H 3.347 -0.255 1.927", "H 2.624 -1.105 0.792", "H 0.803 -3.338 -3.421", "H -1.725 -2.545 0.257", "H 1.780 -3.091 0.933", "H -4.630 -0.127 1.157", "H 0.636 0.380 -1.986", "H -0.462 3.456 -0.508", "H 0.394 -0.426 2.429", "H -0.794 -0.102 1.425", "H 1.492 2.417 3.285", "H 2.498 3.340 2.550", "H -1.644 -2.085 -3.130", "H -1.888 -0.744 -2.259"], "intermediate 1": ["O -0.316 2.865 0.223", "Y 1.596 1.497 0.443", "O 2.879 2.611 -0.776", "O 2.931 -0.362 1.069", "O 0.666 0.040 -1.025", "Hf -0.190 -1.944 -0.830", "O 1.112 -2.651 -2.221", "O -1.098 -3.763 -0.700", "O 0.930 -2.043 0.914", "O -4.187 -0.199 0.707", "P -2.743 0.178 0.074", "O -1.890 -1.111 0.150", "O -2.213 1.245 1.016", "O -2.921 0.597 -1.373", "O 0.168 0.407 2.074", "O 2.308 2.625 2.432", "O -1.488 -1.230 -2.588", "H -1.132 2.325 0.459", "H 3.475 3.167 -1.285", "H 2.292 -1.139 1.028", "H 3.682 -0.588 0.498", "H 0.948 -3.409 -2.798", "H -1.931 -3.908 -0.230", "H 0.920 -2.856 1.439", "H -4.677 -0.855 0.183", "H 0.544 0.427 -1.904", "H -0.493 3.286 -0.632", "H 0.276 -0.549 1.862", "H -0.762 0.634 1.816", "H 1.772 2.571 3.240", "H 2.645 3.535 2.394", "H -2.079 -0.473 -2.275", "H -1.027 -0.928 -3.386"], "saddle 2": ["O -1.588 -2.144 0.375", "Y -0.186 -0.890 1.767", "O -0.105 -2.283 3.322", "O -2.154 0.158 2.726", "O -0.682 0.749 0.009", "Hf -0.358 0.336 -2.241", "O 0.969 -1.428 -1.684", "O -1.604 1.911 -2.462", "O 0.042 0.068 -4.187", "O 3.097 0.940 0.057", "P 2.149 2.048 -0.581", "O 1.414 1.381 -1.775", "O 1.041 2.369 0.478", "O 2.981 3.229 -0.954", "O 0.910 0.979 2.794", "O 1.773 -1.177 0.722", "O -1.802 -1.139 -2.013", "H -1.709 -1.807 -0.575", "H -0.176 -2.916 4.042", "H -2.598 0.884 2.260", "H -2.865 -0.420 3.046", "H 1.347 -1.398 -0.727", "H -1.866 2.254 -3.328", "H 0.633 0.584 -4.751", "H -1.579 1.096 0.142", "H 0.097 1.625 0.275", "H -2.718 -0.910 -2.226", "H 1.091 1.641 2.079", "H 0.434 1.456 3.492", "H 0.570 -2.305 -1.794", "H 2.375 -1.871 1.026", "H 2.600 0.091 0.347", "H -1.534 -3.110 0.337"], "intermediate 2": ["O -1.743 -2.028 0.252", "Y -0.318 -0.920 1.738", "O -0.199 -2.323 3.271", "O -2.324 0.183 2.527", "O -0.747 0.779 -0.082", "Hf -0.247 0.375 -2.385", "O 0.950 -1.418 -1.706", "O -1.419 1.986 -2.699", "O 0.202 0.070 -4.310", "O 3.073 0.864 0.143", "P 2.182 2.025 -0.507", "O 1.458 1.372 -1.731", "O 1.094 2.414 0.513", "O 3.102 3.134 -0.913", "O 0.637 1.032 2.718", "O 1.649 -1.237 0.725", "O -1.770 -1.023 -2.151", "H -1.778 -2.995 0.212", "H -0.200 -2.958 3.993", "H -2.242 0.829 3.247", "H -3.093 -0.365 2.752", "H 1.279 -1.404 -0.726", "H -1.818 2.527 -2.005", "H 0.876 0.531 -4.827", "H -1.659 1.097 0.015", "H -0.122 1.552 0.190", "H -2.663 -0.749 -2.406", "H 1.404 0.898 3.296", "H 0.940 1.635 1.977", "H 0.527 -2.280 -1.843", "H 2.222 -1.958 1.022", "H 2.537 0.039 0.404", "H -1.788 -1.682 -0.703"], "saddle 3": ["O 0.765 -0.047 -2.578", "Y -1.339 -0.002 -1.558", "O -2.312 1.466 -2.682", "O -0.907 -1.904 -0.194", "O 0.001 1.291 -0.066", "Hf 2.213 0.039 0.941", "O 1.669 -1.788 0.058", "O 2.520 1.957 1.532", "O 2.767 0.517 -1.021", "O -1.037 1.522 2.299", "P -0.770 0.095 2.729", "O 0.673 -0.334 2.337", "O -0.811 0.124 4.343", "O -1.783 -0.919 2.223", "O 3.845 -0.715 1.830", "O -3.055 0.073 0.079", "O -2.017 -1.694 -3.075", "H 0.914 0.263 -3.483", "H -2.969 2.011 -3.125", "H 0.102 -1.944 -0.105", "H -1.220 -1.723 0.726", "H 2.075 -2.059 -0.777", "H 0.366 2.105 -0.449", "H 3.099 1.414 -1.175", "H -0.451 1.547 0.807", "H 2.335 2.832 1.172", "H 1.584 0.201 -2.025", "H -0.750 -0.756 4.752", "H 4.466 -0.159 2.322", "H -3.503 0.919 0.229", "H -2.718 -0.238 0.967", "H -1.642 -2.587 -3.010", "H -2.109 -1.507 -4.023"], "the products' complex": ["O -0.768 1.987 0.885", "Y 1.351 1.803 1.423", "O 2.114 3.600 2.201", "O -2.328 -2.259 -1.308", "O 2.231 -0.365 0.967", "Hf -0.354 -1.202 -1.821", "O -1.321 0.805 -1.362", "O -1.200 -1.048 -3.642", "O 0.574 -2.979 -2.000", "O -2.042 -0.146 1.672", "P -1.156 -1.474 1.546", "O -0.231 -1.244 0.294", "O -2.125 -2.606 1.269", "O -0.297 -1.625 2.784", "O 0.919 0.600 3.398", "O 2.018 2.008 -0.817", "O 1.325 -0.072 -2.206", "H -1.441 1.442 -2.082", "H 2.949 4.006 2.464", "H -3.159 -1.833 -1.568", "H -2.398 -2.477 -0.321", "H -1.107 1.329 -0.517", "H -2.107 -1.260 -3.896", "H 0.615 -3.506 -2.809", "H 1.420 -0.869 0.694", "H 2.840 -0.420 0.214", "H -1.274 2.798 1.034", "H 0.442 -0.279 3.222", "H 0.417 1.051 4.094", "H 1.749 1.222 -1.403", "H 1.783 2.815 -1.301", "H -1.554 0.711 1.440", "H 2.117 -0.513 -2.548"], "intermediate 3": ["O -1.034 2.650 1.164", "Y 0.775 1.356 1.962", "O 2.239 2.709 2.610", "O 2.097 -0.567 2.082", "O 1.183 1.335 -0.300", "Hf 0.027 0.403 -1.775", "O 0.877 1.327 -3.333", "O -1.549 1.584 -1.165", "O -1.391 -0.532 -3.260", "O -0.619 -1.233 -0.474", "P 0.582 -2.234 -0.785", "O 0.069 -3.531 -1.384", "O 1.447 -2.448 0.446", "O 1.304 -1.330 -1.863", "O -0.104 1.416 4.185", "O -0.906 -0.353 1.969", "O -1.805 -3.102 -3.180", "H -1.830 2.696 1.715", "H 2.818 3.230 3.175", "H 3.058 -0.454 2.034", "H 1.855 -1.308 1.421", "H 1.280 1.027 -4.158", "H -2.472 1.318 -1.282", "H -1.595 -1.526 -3.247", "H -1.116 -3.331 -2.483", "H -1.294 -0.271 -4.188", "H -1.323 2.281 0.266", "H 0.370 1.799 4.940", "H -0.731 0.772 4.552", "H -0.866 -0.777 1.058", "H -0.796 -1.074 2.607", "H 2.113 1.494 -0.522", "H -2.661 -3.325 -2.785"], "saddle 4": ["O -1.199 2.481 0.831", "Y 0.227 0.727 1.475", "O 2.000 1.640 2.311", "O 1.361 -1.323 1.514", "O 0.701 0.814 -0.748", "Hf -0.426 0.500 -2.560", "O 0.729 1.416 -3.887", "O -1.694 1.814 -1.606", "O -1.923 -0.116 -3.776", "O -1.600 -1.986 -0.875", "P -0.293 -2.530 -1.428", "O -0.608 -3.833 -2.336", "O 0.718 -3.007 -0.418", "O 0.299 -1.468 -2.406", "O -0.727 0.972 3.663", "O -1.652 -0.714 1.373", "O 3.855 -0.212 1.798", "H -2.006 2.640 1.343", "H 2.135 2.082 3.159", "H 2.333 -1.152 1.514", "H 1.155 -1.975 0.781", "H 0.991 2.348 -3.869", "H -2.601 1.895 -1.932", "H -2.665 -0.689 -3.540", "H 3.255 0.566 1.999", "H -1.271 -3.669 -3.027", "H -1.485 2.296 -0.127", "H -1.687 0.922 3.799", "H -0.408 1.667 4.260", "H -1.651 -1.249 0.511", "H -1.779 -1.352 2.091", "H 1.603 0.472 -0.863", "H 4.312 0.022 0.976"]}, "run_times": ["search by a learned potential (OrbMol-v2) plus a model of solvation (33 atoms): 772 s on 32 vCPUs (Intel Xeon).", "convergence of saddles, with the descents to their ends, by B3LYP-D4 in C-PCM water, in PySCF, 19 runs (33 atoms): 991 to 10,653 s each on 16 vCPUs (AMD EPYC, Intel Xeon).", "relaxation of the lowest candidates by B3LYP-D4 in C-PCM water, in PySCF, 10 runs (33 atoms): 305 to 1,799 s each on 16 vCPUs (AMD EPYC, Intel Xeon).", "search by a learned potential (OrbMol-v2) plus a model of solvation, 6 runs (14 to 33 atoms): 138 to 3,548 s each on 16 vCPUs (AMD EPYC, Intel Xeon).", "vibrations by B3LYP-D4 in C-PCM water, in PySCF, 20 runs (33 atoms): 718 to 1,742 s each on 32 vCPUs (AMD EPYC, Intel Xeon).", "def2-TZVPD single points in PySCF, in four functionals in SMD water, and in ωB97M-V also in C-PCM and a vacuum, 20 runs (33 atoms): 1,526 to 3,101 s each on 8 vCPUs (AMD EPYC, Intel Xeon).", "relaxation of the lowest candidates by B3LYP-D4 in C-PCM water, in PySCF, 2 runs (14 to 16 atoms): 258 to 444 s each on 8 vCPUs (AMD EPYC, Intel Xeon).", "vibrations by B3LYP-D4 in C-PCM water, in PySCF, 4 runs (14 to 17 atoms): 200 to 300 s each on 16 vCPUs (AMD EPYC).", "relaxation of the lowest candidates by B3LYP-D4 in C-PCM water, in PySCF, 4 runs (8 to 17 atoms): 66 to 276 s each on 4 vCPUs (AMD EPYC, Intel Xeon).", "def2-TZVPD single points in PySCF, in four functionals in SMD water, and in ωB97M-V also in C-PCM and a vacuum, 6 runs (8 to 17 atoms): 176 to 366 s each on 4 vCPUs (AMD EPYC, Intel Xeon).", "search by a learned potential (OrbMol-v2) plus a model of solvation, 2 runs (8 to 10 atoms): 161 to 288 s each on 4 vCPUs (AMD EPYC).", "vibrations by B3LYP-D4 in C-PCM water, in PySCF, 2 runs (8 to 10 atoms): 79 to 194 s each on 4 vCPUs (AMD EPYC)."]}